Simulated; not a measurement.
{"formula": "Sr2MnPt3Sb4", "space_group": "P-4m2", "property": "plasma frequency and Fermi velocity", "method": {"name": "r²SCAN", "program": "The DFT code and BoltzTraP2 26.3.1", "known_error": "In our tests on 28 metals, its plasma frequencies missed the measured ones by 13% in the median and were mostly too high, most of all in the magnets Fe and FeSn, at 1.7 and 2.6 times the measured."}, "notes": ["BoltzTraP2 interpolated the bands from 1440 irreducible k-points. The sums over the Fermi surface are at 300 K, without spin–orbit coupling. The plasma frequency is Drude's, unscreened. All electrons are taken to have one mean free path λ, which isn't calculated. Correlations that make electrons heavier are left out.", "These are the figures of the magnetic order that is given, and can change much with that order.", "The remaining notes are on the crystal's structure and ground state.", "r²SCAN can give a metal moments that are too large, or that the real one lacks, and can choose the wrong order."], "structure": {"cell": {"a": 4.632, "c": 11.015}, "sites": [["Sr", "2g", 0, 0.5, 0.2485], ["Mn", "1a", 0, 0, 0], ["Pt", "1b", 0.5, 0.5, 0], ["Pt", "2g", 0, 0.5, 0.6237], ["Sb", "1c", 0.5, 0.5, 0.5], ["Sb", "1d", 0, 0, 0.5], ["Sb", "2g", 0, 0.5, 0.866]], "relaxed_in": "r²SCAN", "starting_structure": "a calculated one from the Alexandria database"}, "values": {"plasma_frequency_eV": 3.5, "rms_fermi_velocity_1e5_m_per_s": 6.23, "resistivity_times_mean_free_path_1e-16_ohm_m2": 28.0, "lowest_plasma_frequency_eV": 2.35, "highest_plasma_frequency_eV": 3.95, "resistivity_times_mean_free_path_along_best_axis_1e-16_ohm_m2": 22.0, "resistivity_times_mean_free_path_along_worst_axis_1e-16_ohm_m2": 61.5, "spin_polarisation_of_current_percent": 31}, "ground_state": {"method": "r²SCAN", "program": "dft", "energy_above_hull_meV_per_atom": 57, "magnetic_order": "ferromagnetic"}, "notes_on_the_results": {"notes": ["The plasma frequency is 3.95 eV in the ab plane and 2.35 along c, with a root mean square of 3.50.", "The resistivity times λ is 22.0 × 10⁻¹⁶ Ω m² in the ab plane and 61.5 along c, with a harmonic mean of 28.0.", "The mean plasma frequency is 2.84 eV for the majority spin and 2.05 eV for the minority spin, which add in squares. In these sums the two spins have 0.13 and 0.16 states per eV and atom, with root-mean-square velocities of 7.62 and 4.87 × 10⁵ m/s. With one relaxation time, the current's spin polarisation is 31%, in favour of the majority spin."]}, "run_times": {"this_property": ["r²SCAN single point with band energies, 11 runs (10 atoms, 512 k-points, spin-polarised): from 36 s (bands at 40 k-points) to 91 s (bands at 320 k-points) on 16 vCPUs (AMD EPYC), summing to 12 min.", "BoltzTraP2, band interpolation and Boltzmann transport, 5 runs (10 atoms, 10 bands): from 8 s (228 irreducible k-points) to 26 s (1,440 irreducible k-points) on 4 vCPUs (AMD EPYC), summing to 65 s.", "Together these used 3.2 vCPU-hours."]}}